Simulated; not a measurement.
{"formula": "Na2MgRhF8", "space_group": "Cmmm", "property": "magnetic ground state among collinear orders", "method": {"name": "r²SCAN", "program": "dft", "known_error": "On insulators without a U in our tests, it told rightly whether a magnet has a net moment or is an antiferromagnet in 124 of 135, missed measured ordered moments by 0.4 μB on average, and gave an order to 9 of 22 that really have none. Its competing phases and elements may have used any of our builds. Put on one zero, their energies agreed within 0.13 meV per atom in nine of ten, but about one magnetic run in fifty ended in another state."}, "notes": ["The moments are spins alone, and a site's is that within a sphere whose radius is about 0.4 of its atom's shortest bond. That holds only a third to three quarters of a 4d or 5d ion's spin.", "A label such as F2 counts that element's sites, in the structure's order."], "caution": "Some of these results are doubtful; see the notes after them.", "structure": {"cell": {"a": 6.842, "b": 7.171, "c": 6.386}, "sites": [["Na", "4k", 0, 0, 0.2371], ["Mg", "2b", 0.5, 0, 0], ["Rh", "2c", 0.5, 0, 0.5], ["F", "4g", 0.2269, 0, 0], ["F", "4h", 0.2238, 0, 0.5], ["F", "8n", 0, 0.3237, 0.2698]], "relaxed_in": "r²SCAN", "starting_structure": "a calculated one from the Alexandria database"}, "values": {"magnetic_order": "ferromagnetic", "kind_of_order_is_decided_in_this_method": false, "net_moment_μB_per_formula_unit": 1.0, "magnetisation_T": 0.074, "site_moments_μB": {"Rh": 0.57, "F2": 0.08}, "list_of_orders": [{"order": "spins opposed in all of the Rh–Rh pairs at 4.96 Å and all at 6.39 Å", "energy_meV_per_magnetic_atom": -0.2}, {"order": "spins opposed in all of the Rh–Rh pairs at 4.96 Å and none at 6.39 Å", "energy_meV_per_magnetic_atom": -0.2}, {"order": "spins opposed in half of the Rh–Rh pairs at 4.96 Å and all at 6.39 Å", "energy_meV_per_magnetic_atom": -0.1}, {"order": "spins opposed in half of the Rh–Rh pairs at 4.96 Å and none at 6.39 Å", "energy_meV_per_magnetic_atom": -0.1}, {"order": "parallel spins", "energy_meV_per_magnetic_atom": 0}]}, "ground_state": {"method": "r²SCAN", "program": "dft", "energy_above_hull_meV_per_atom": 72}, "notes_on_the_results": {"notes": ["By their coarse meshes of k-points, the list's energies can be several meV off.", "The lowest orders that were compared lie within 1 meV per magnetic atom of each other, so in this method the crystal would order only below about 10 K, if at all, unless other pairs of spins couple more strongly.", "The magnetic order is undecided, since the lowest states are too close to rank with confidence. One of them has opposed spins and no net moment, and the values are for another.", "No state is clearly lower than this one, of those found from seven collinear starts. The list's distances and energies, per Rh, are from rougher runs with fewer k-points, on the structure relaxed from parallel spins. With the full k-points, and relaxed only where that promised a gain, the best other state lies 0.2 meV per Rh lower. That is so slight that parallel spins are shown by convention. The gap depends on the order: in r²SCAN and on the same k-points, another state, with opposed spins and no net moment, has a gap that is 0.09 eV wider. The list leaves out further states, from 0.0 up.", "Without a U, the gap in r²SCAN of a compound with moments on an open d shell can be several times too narrow.", "The ground state leaves out spin–orbit coupling, which is strong on Rh, and can change or remove the moments, and with them the order and any gap."]}}